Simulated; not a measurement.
{"material": "LaGaO₃/LaScO₃ on BaTiO₃(001)", "family": "junctions of perovskite oxides", "design": {"substrate": "BaTiO3", "face": "001", "first": "LaGaO3", "second": "LaScO3"}, "junction": "LaGaO₃/LaScO₃ on BaTiO₃(001)", "structure": "perovskite", "substrate": "BaTiO₃", "face": "(001)", "method": {"program": "dft", "version": "0.2.0 for most permittivities and relaxations of superlattices", "settings": "PAW at 520 eV. Each layer is relaxed in r²SCAN as a strained bulk crystal. Its band edges are those of a dielectric-dependent hybrid, which is PBE0 with its share of exact exchange set once to the inverse of the layer's electronic permittivity in r²SCAN. r²SCAN adds the shifts from a finer k-mesh and from spin–orbit coupling. The potentials at the atoms of an r²SCAN superlattice line up the two layers, whose middles are held while the interfaces relax, and the barriers are the mean of its two interfaces'."}, "check_against_measurements": {"summary": "The barrier for holes was compared with five measured junctions (Schafranek et al., 2011; Treske et al., 2015; Baniecki et al., 2017; Kim et al., 2019; Hoffmann et al., 2026), which are too few for a verdict. Two of the five are photoemission values that their authors think 0.3 and 0.4 eV too small, and two more junctions were left out since laboratories disagree. Its mean error was 0.58 eV in a value, more than the measured values' mean size of 0.34 eV, and 0.43 eV in a change between two junctions, which beats predicting no change (0.73 eV) only through one of the five. Two barriers calculated as 1.1 eV were measured as 0.16 and 0.30 eV, and one calculated as −0.54 eV as 0.15 eV. HSE06, which hadn't been chosen beforehand, did better on the same five, with 0.37 eV in a value and 0.16 eV in a change. The barrier for electrons did worse than predicting no change, with a mean error of 1.2 eV on six junctions, whose values were derived from valence offsets and gaps, or from tunnelling fits that their authors call underestimates (Kim et al., 2017 and 2019; Cho et al., 2021). Alloys and the gaps are unchecked.", "properties": {"barrier for holes": {"bar": "missed, with too few cases, an error in a change of 0.43 eV, against a bar of 0.35 and 0.73 for predicting no change, and an error in a value of 0.58 eV, against a bar of 0.17", "least_change_taken_as_resolved": "0.75 eV"}}, "failed": {"barrier for electrons": "an error in a change of 0.83 eV, against a bar of 0.13 and 0.27 for predicting no change"}}, "warnings": "An alloy is one small ordered cell, the interfaces are undoped, and the atoms don't vibrate. Whether a layer could be grown, or would relax its strain, separate or take another structure, is untested. Each bulk layer keeps a centre of inversion, so a ferroelectric is calculated unpolarised. The superlattice's free planes can polarise. In five junctions with a titanate, barring their moves in the plane changed the r²SCAN line-up by up to 0.05 eV. Relaxed in the DFT code's r²SCAN, eleven alloys' lattice constants lay from 0.1% below to 0.8% above the interpolated ones, so an alloy's strains can be out by that much. Two B cations in equal amounts are in rock-salt order, whose gap may be far from a random alloy's. The layers share an AO plane at one interface and a BO₂ plane at the other, and the barriers are the mean of the two. Those planes leave no charge even where the cations' valences differ, so any electron gas is left out.", "definitions": "The barrier for electrons is the second layer's conduction edge less the first's, and that for holes is the first's valence edge less the second's. Of the four methods, the last is the result, and the only one that the check against measurements speaks of. The substrate only sets the lattice in the plane. Strain is positive under tension, against a lattice that in an alloy is interpolated linearly between calculated ones.", "barriers_from_the_first_layer_into_the_second_eV": {"r²SCAN": {"electrons": 0.37, "holes": 0.055}, "HSE06": {"electrons": 0.736, "holes": 0.005}, "dielectric-dependent hybrid": {"electrons": 0.743, "holes": 0.007}, "that hybrid with spin–orbit coupling": {"electrons": 0.747, "holes": 0.003}}, "calculated_alignment": "between straddling and staggered, as one barrier is under 0.1 eV", "layers": [{"material": "LaGaO₃", "is_an_ordered_model_of_an_alloy": false, "strains_along_the_cell_vectors_in_the_plane_percent": [2.54, 2.54], "principal_strains_in_the_plane_percent": [2.54, 2.54], "strain_along_the_growth_percent": -2.17, "mean_bonds_A": {"Ga–O": 2.004}, "mean_B_O_B_angles_degrees": {"in the plane": 159.6, "across the plane": 154.7}, "electronic_permittivity_r2scan": 4.65, "share_of_exact_exchange": 0.215, "orbitals_of_the_edges_r2scan": {"valence": {"O 2p": 0.937, "La 5p": 0.015, "La 5d": 0.034, "La 4f": 0.01}, "conduction": {"O 2s": 0.249, "O 2p": 0.105, "Ga 4s": 0.51, "La 5s": 0.013, "La 6s": 0.08, "La 5d": 0.038, "La 4f": 0.006}}, "gap_eV": {"r²SCAN": 4.051, "HSE06": 5.071, "dielectric-dependent hybrid": 5.448, "that hybrid with spin–orbit coupling": 5.449}, "structure_before_relaxing_A": {"symbols": ["O", "O", "O", "O", "O", "O", "O", "O", "O", "O", "O", "O", "Ga", "Ga", "Ga", "Ga", "La", "La", "La", "La"], "cell": [[5.649, 0.0, 0.0], [0.0, 5.649, 0.0], [0.0, 0.0, 7.673583]], "positions": [[1.271025, 1.553475, -0.191862], [4.095525, 1.271025, 0.191862], [1.553475, 4.377975, -0.191862], [4.377975, 4.095525, 0.191862], [0.282417, 0.0, 1.918396], [2.542083, 2.8245, 1.918396], [1.271025, 1.553475, 4.028653], [4.095525, 1.271025, 3.64493], [1.553475, 4.377975, 4.028653], [4.377975, 4.095525, 3.64493], [-0.282417, 0.0, 5.755187], [3.106917, 2.8245, 5.755187], [0.0, 0.0, 0.0], [2.8245, 2.8245, 0.0], [0.0, 0.0, 3.836791], [2.8245, 2.8245, 3.836791], [2.8245, 0.0, 1.918396], [0.0, 2.8245, 1.918396], [2.8245, 0.0, 5.755187], [0.0, 2.8245, 5.755187]]}, "structure_after_relaxing_A": {"symbols": ["O", "O", "O", "O", "O", "O", "O", "O", "O", "O", "O", "O", "Ga", "Ga", "Ga", "Ga", "La", "La", "La", "La"], "cell": [[5.649, 0.0, 0.0], [0.0, 5.649, 0.0], [0.0, 0.0, 7.621019]], "positions": [[1.272977, 1.557922, 7.323836], [4.097477, 1.266578, 0.297183], [1.551523, 4.382422, 7.323836], [4.376023, 4.091078, 0.297183], [0.421153, 0.07878, 1.905255], [2.403347, 2.90328, 1.905255], [1.272977, 1.557922, 4.107692], [4.097477, 1.266578, 3.513327], [1.551523, 4.382422, 4.107692], [4.376023, 4.091078, 3.513327], [5.227847, -0.07878, 5.715764], [3.245653, 2.74572, 5.715764], [0.0, 0.0, 0.0], [2.8245, 2.8245, 0.0], [0.0, 0.0, 3.81051], [2.8245, 2.8245, 3.81051], [2.854584, -0.15298, 1.905255], [-0.030084, 2.67152, 1.905255], [2.794416, 0.15298, 5.715764], [0.030084, 2.97748, 5.715764]]}}, {"material": "LaScO₃", "is_an_ordered_model_of_an_alloy": false, "strains_along_the_cell_vectors_in_the_plane_percent": [-1.47, -1.47], "principal_strains_in_the_plane_percent": [-1.47, -1.47], "strain_along_the_growth_percent": 1.14, "mean_bonds_A": {"Sc–O": 2.091}, "mean_B_O_B_angles_degrees": {"in the plane": 148.7, "across the plane": 149.5}, "electronic_permittivity_r2scan": 4.65, "share_of_exact_exchange": 0.215, "orbitals_of_the_edges_r2scan": {"valence": {"O 2p": 0.959, "La 5p": 0.011, "La 5d": 0.019, "La 4f": 0.006}, "conduction": {"O 2p": 0.025, "Sc 3d": 0.631, "La 5d": 0.107, "La 4f": 0.236}}, "gap_eV": {"r²SCAN": 4.477, "HSE06": 5.812, "dielectric-dependent hybrid": 6.199, "that hybrid with spin–orbit coupling": 6.198}, "structure_before_relaxing_A": {"symbols": ["O", "O", "O", "O", "O", "O", "O", "O", "O", "O", "O", "O", "Sc", "Sc", "Sc", "Sc", "La", "La", "La", "La"], "cell": [[5.649, 0.0, 0.0], [0.0, 5.649, 0.0], [0.0, 0.0, 8.179116]], "positions": [[1.271025, 1.553475, -0.204495], [4.095525, 1.271025, 0.204495], [1.553475, 4.377975, -0.204495], [4.377975, 4.095525, 0.204495], [0.282426, 0.0, 2.044779], [2.542074, 2.8245, 2.044779], [1.271025, 1.553475, 4.294053], [4.095525, 1.271025, 3.885063], [1.553475, 4.377975, 4.294053], [4.377975, 4.095525, 3.885063], [-0.282426, 0.0, 6.134337], [3.106926, 2.8245, 6.134337], [0.0, 0.0, 0.0], [2.8245, 2.8245, 0.0], [0.0, 0.0, 4.089558], [2.8245, 2.8245, 4.089558], [2.8245, 0.0, 2.044779], [0.0, 2.8245, 2.044779], [2.8245, 0.0, 6.134337], [0.0, 2.8245, 6.134337]]}, "structure_after_relaxing_A": {"symbols": ["O", "O", "O", "O", "O", "O", "O", "O", "O", "O", "O", "O", "Sc", "Sc", "Sc", "Sc", "La", "La", "La", "La"], "cell": [[5.649, 0.0, 0.0], [0.0, 5.649, 0.0], [0.0, 0.0, 8.199076]], "positions": [[1.157108, 1.671468, 7.773316], [3.981608, 1.153032, 0.42576], [1.667392, 4.495968, 7.773316], [4.491892, 3.977532, 0.42576], [0.536631, 0.153287, 2.049769], [2.287869, 2.977787, 2.049769], [1.157108, 1.671468, 4.525299], [3.981608, 1.153032, 3.673778], [1.667392, 4.495968, 4.525299], [4.491892, 3.977532, 3.673778], [5.112369, -0.153287, 6.149307], [3.361131, 2.671213, 6.149307], [0.0, -0.0, -0.0], [2.8245, 2.8245, -0.0], [0.0, -0.0, 4.099538], [2.8245, 2.8245, 4.099538], [2.884002, -0.21739, 2.049769], [-0.059502, 2.60711, 2.049769], [2.764998, 0.21739, 6.149307], [0.059502, 3.04189, 6.149307]]}}], "superlattice": {"thicknesses_A": {"LaGaO₃": 21.0, "LaScO₃": 26.6}, "atoms_held": [1, 3, 6, 8, 11, 14, 17, 20, 23, 26, 29, 31, 34, 36, 39, 42, 45, 48, 51, 53, 56, 59, 63, 66, 70, 73, 76, 79, 82, 85, 89, 92, 95, 98, 102, 105, 108, 111, 115, 118], "structure_before_relaxing_A": {"symbols": ["O", "O", "O", "O", "O", "O", "O", "O", "O", "O", "O", "O", "O", "O", "O", "O", "O", "O", "O", "O", "O", "O", "O", "O", "O", "O", "O", "O", "O", "O", "O", "O", "O", "Ga", "Ga", "Ga", "Ga", "Ga", "Ga", "Ga", "Ga", "Ga", "Ga", "Ga", "La", "La", "La", "La", "La", "La", "La", "La", "La", "La", "La", "O", "O", "O", "O", "O", "O", "O", "O", "O", "O", "O", "O", "O", "O", "O", "O", "O", "O", "O", "O", "O", "O", "O", "O", "O", "O", "O", "O", "O", "O", "O", "O", "O", "O", "O", "O", "O", "O", "O", "Sc", "Sc", "Sc", "Sc", "Sc", "Sc", "Sc", "Sc", "Sc", "Sc", "Sc", "Sc", "Sc", "La", "La", "La", "La", "La", "La", "La", "La", "La", "La", "La", "La", "La"], "cell": [[5.649, 0.0, 0.0], [0.0, 5.649, 0.0], [0.0, 0.0, 47.604799]], "positions": [[1.272977, 1.557922, 47.307616], [1.272977, 1.557922, 7.323836], [1.272977, 1.557922, 14.944855], [4.097477, 1.266578, 7.918202], [4.097477, 1.266578, 15.539221], [1.551523, 4.382422, 47.307616], [1.551523, 4.382422, 7.323836], [1.551523, 4.382422, 14.944855], [4.376023, 4.091078, 7.918202], [4.376023, 4.091078, 15.539221], [0.421153, 0.07878, 1.905255], [0.421153, 0.07878, 9.526274], [0.421153, 0.07878, 17.147293], [2.403347, 2.90328, 1.905255], [2.403347, 2.90328, 9.526274], [2.403347, 2.90328, 17.147293], [1.272977, 1.557922, 4.107692], [1.272977, 1.557922, 11.728711], [1.272977, 1.557922, 19.34973], [4.097477, 1.266578, 3.513327], [4.097477, 1.266578, 11.134346], [4.097477, 1.266578, 18.755365], [1.551523, 4.382422, 4.107692], [1.551523, 4.382422, 11.728711], [1.551523, 4.382422, 19.34973], [4.376023, 4.091078, 3.513327], [4.376023, 4.091078, 11.134346], [4.376023, 4.091078, 18.755365], [5.227847, 5.57022, 5.715764], [5.227847, 5.57022, 13.336783], [3.245653, 2.74572, 5.715764], [3.245653, 2.74572, 13.336783], [3.245653, 2.74572, 20.957802], [-0.0, -0.0, -0.0], [-0.0, -0.0, 7.621019], [-0.0, -0.0, 15.242038], [2.8245, 2.8245, 7.621019], [2.8245, 2.8245, 15.242038], [-0.0, -0.0, 3.81051], [-0.0, -0.0, 11.431529], [-0.0, -0.0, 19.052548], [2.8245, 2.8245, 3.81051], [2.8245, 2.8245, 11.431529], [2.8245, 2.8245, 19.052548], [2.854584, 5.49602, 1.905255], [2.854584, 5.49602, 9.526274], [2.854584, 5.49602, 17.147293], [5.618916, 2.67152, 1.905255], [5.618916, 2.67152, 9.526274], [5.618916, 2.67152, 17.147293], [2.794416, 0.15298, 5.715764], [2.794416, 0.15298, 13.336783], [0.030084, 2.97748, 5.715764], [0.030084, 2.97748, 13.336783], [0.030084, 2.97748, 20.957802], [1.157108, 1.671468, 22.581811], [1.157108, 1.671468, 30.780887], [1.157108, 1.671468, 38.979963], [3.981608, 1.153032, 23.433331], [3.981608, 1.153032, 31.632407], [3.981608, 1.153032, 39.831483], [3.981608, 1.153032, 0.42576], [1.667392, 4.495968, 22.581811], [1.667392, 4.495968, 30.780887], [1.667392, 4.495968, 38.979963], [4.491892, 3.977532, 23.433331], [4.491892, 3.977532, 31.632407], [4.491892, 3.977532, 39.831483], [4.491892, 3.977532, 0.42576], [0.536631, 0.153287, 25.05734], [0.536631, 0.153287, 33.256416], [0.536631, 0.153287, 41.455492], [2.287869, 2.977787, 25.05734], [2.287869, 2.977787, 33.256416], [2.287869, 2.977787, 41.455492], [1.157108, 1.671468, 27.53287], [1.157108, 1.671468, 35.731946], [1.157108, 1.671468, 43.931022], [3.981608, 1.153032, 26.681349], [3.981608, 1.153032, 34.880425], [3.981608, 1.153032, 43.079501], [1.667392, 4.495968, 27.53287], [1.667392, 4.495968, 35.731946], [1.667392, 4.495968, 43.931022], [4.491892, 3.977532, 26.681349], [4.491892, 3.977532, 34.880425], [4.491892, 3.977532, 43.079501], [5.112369, 5.495713, 20.957802], [5.112369, 5.495713, 29.156878], [5.112369, 5.495713, 37.355954], [5.112369, 5.495713, 45.55503], [3.361131, 2.671213, 29.156878], [3.361131, 2.671213, 37.355954], [3.361131, 2.671213, 45.55503], [-0.0, -0.0, 23.007571], [-0.0, -0.0, 31.206647], [-0.0, -0.0, 39.405723], [2.8245, 2.8245, 23.007571], [2.8245, 2.8245, 31.206647], [2.8245, 2.8245, 39.405723], [2.8245, 2.8245, -0.0], [-0.0, -0.0, 27.107109], [-0.0, -0.0, 35.306185], [-0.0, -0.0, 43.505261], [2.8245, 2.8245, 27.107109], [2.8245, 2.8245, 35.306185], [2.8245, 2.8245, 43.505261], [2.884002, 5.43161, 25.05734], [2.884002, 5.43161, 33.256416], [2.884002, 5.43161, 41.455492], [5.589498, 2.60711, 25.05734], [5.589498, 2.60711, 33.256416], [5.589498, 2.60711, 41.455492], [2.764998, 0.21739, 20.957802], [2.764998, 0.21739, 29.156878], [2.764998, 0.21739, 37.355954], [2.764998, 0.21739, 45.55503], [0.059502, 3.04189, 29.156878], [0.059502, 3.04189, 37.355954], [0.059502, 3.04189, 45.55503]]}, "structure_after_relaxing_A": {"symbols": ["O", "O", "O", "O", "O", "O", "O", "O", "O", "O", "O", "O", "O", "O", "O", "O", "O", "O", "O", "O", "O", "O", "O", "O", "O", "O", "O", "O", "O", "O", "O", "O", "O", "Ga", "Ga", "Ga", "Ga", "Ga", "Ga", "Ga", "Ga", "Ga", "Ga", "Ga", "La", "La", "La", "La", "La", "La", "La", "La", "La", "La", "La", "O", "O", "O", "O", "O", "O", "O", "O", "O", "O", "O", "O", "O", "O", "O", "O", "O", "O", "O", "O", "O", "O", "O", "O", "O", "O", "O", "O", "O", "O", "O", "O", "O", "O", "O", "O", "O", "O", "O", "Sc", "Sc", "Sc", "Sc", "Sc", "Sc", "Sc", "Sc", "Sc", "Sc", "Sc", "Sc", "Sc", "La", "La", "La", "La", "La", "La", "La", "La", "La", "La", "La", "La", "La"], "cell": [[5.649, 0.0, 0.0], [0.0, 5.649, 0.0], [0.0, 0.0, 47.604799]], "positions": [[1.175564, 1.575858, 47.187706], [1.272977, 1.557922, 7.323836], [1.2751, 1.554744, 14.945058], [4.097477, 1.266578, 7.918202], [4.099462, 1.267766, 15.53781], [1.570215, 4.463191, 47.182981], [1.551523, 4.382422, 7.323836], [1.548888, 4.379184, 14.945082], [4.376023, 4.091078, 7.918202], [4.373619, 4.092151, 15.537963], [0.464725, 0.091519, 1.883416], [0.421153, 0.07878, 9.526274], [0.426723, 0.077945, 17.153356], [2.395268, 2.903108, 1.935529], [2.403347, 2.90328, 9.526274], [2.396535, 2.902106, 17.153076], [1.275088, 1.551878, 4.122034], [1.272977, 1.557922, 11.728711], [1.264724, 1.563878, 19.373163], [4.103832, 1.257404, 3.501938], [4.097477, 1.266578, 11.134346], [4.096827, 1.266284, 18.732419], [1.559889, 4.38622, 4.126234], [1.551523, 4.382422, 11.728711], [1.55669, 4.387809, 19.373083], [4.392988, 4.081053, 3.498402], [4.376023, 4.091078, 11.134346], [4.373537, 4.091451, 18.731796], [5.225429, 5.565105, 5.712923], [5.227847, 5.57022, 13.336783], [3.251822, 2.744292, 5.714558], [3.245653, 2.74572, 13.336783], [3.281402, 2.719437, 20.961003], [-0.015125, -0.004088, -0.081576], [0.0, 0.0, 7.621019], [0.000588, -0.000956, 15.244074], [2.8245, 2.8245, 7.621019], [2.823561, 2.823531, 15.244115], [0.017012, -0.008662, 3.799641], [0.0, 0.0, 11.431529], [-0.01755, 0.004413, 19.05837], [2.82021, 2.825395, 3.819607], [2.8245, 2.8245, 11.431529], [2.841361, 2.82859, 19.05788], [2.872318, 5.488618, 1.915824], [2.854584, 5.49602, 9.526274], [2.854537, 5.494172, 17.142893], [5.624621, 2.634627, 1.902813], [5.618916, 2.67152, 9.526274], [5.619604, 2.669821, 17.14309], [2.798488, 0.15516, 5.722379], [2.794416, 0.15298, 13.336783], [0.033255, 2.980172, 5.71592], [0.030084, 2.97748, 13.336783], [0.041037, 3.011162, 20.955037], [1.12762, 1.703987, 22.623918], [1.157108, 1.671468, 30.780887], [1.156978, 1.669752, 38.97802], [3.961809, 1.139252, 23.396472], [3.981608, 1.153032, 31.632407], [3.981033, 1.153747, 39.832699], [4.082051, 1.171671, 0.278001], [1.693614, 4.527554, 22.622083], [1.667392, 4.495968, 30.780887], [1.665875, 4.49566, 38.977627], [4.508739, 3.964634, 23.398036], [4.491892, 3.977532, 31.632407], [4.48995, 3.97772, 39.833798], [4.475521, 4.057353, 0.265878], [0.528862, 0.157211, 25.059664], [0.536631, 0.153287, 33.256416], [0.532668, 0.152492, 41.456201], [2.294718, 2.982022, 25.059804], [2.287869, 2.977787, 33.256416], [2.284273, 2.977101, 41.447277], [1.158668, 1.67309, 27.533147], [1.157108, 1.671468, 35.731946], [1.141329, 1.680237, 43.918685], [3.981518, 1.15702, 26.674781], [3.981608, 1.153032, 34.880425], [3.969965, 1.141133, 43.083502], [1.665739, 4.497589, 27.533371], [1.667392, 4.495968, 35.731946], [1.671726, 4.50133, 43.920742], [4.491851, 3.981487, 26.674947], [4.491892, 3.977532, 34.880425], [4.494082, 3.970866, 43.094772], [5.189732, 5.543562, 20.960728], [5.110705, 5.497247, 29.156347], [5.112369, 5.495713, 37.355954], [5.146361, 5.517875, 45.566983], [3.362778, 2.672683, 29.156407], [3.361131, 2.671213, 37.355954], [3.32817, 2.67687, 45.5173], [0.013602, 0.002774, 23.013259], [0.0, 0.0, 31.206647], [-0.001233, -0.000468, 39.406172], [2.810277, 2.827002, 23.013369], [2.8245, 2.8245, 31.206647], [2.82342, 2.824126, 39.40261], [2.839865, 2.824823, -0.076182], [-0.002748, 0.003475, 27.107871], [0.0, 0.0, 35.306185], [0.001258, 0.000393, 43.509525], [2.827215, 2.82797, 27.107854], [2.8245, 2.8245, 35.306185], [2.810662, 2.818377, 43.488054], [2.881073, 5.434913, 25.048601], [2.884002, 5.43161, 33.256416], [2.880717, 5.429932, 41.454052], [5.592511, 2.610627, 25.048567], [5.589498, 2.60711, 33.256416], [5.584751, 2.60493, 41.459107], [2.783619, 0.185775, 20.954583], [2.763316, 0.219093, 29.155895], [2.764998, 0.21739, 37.355954], [2.766688, 0.194155, 45.554647], [0.061143, 3.043605, 29.155897], [0.059502, 3.04189, 37.355954], [0.040594, 3.033541, 45.562625]]}}, "run_times": ["r²SCAN relaxation of a strained layer in the DFT code, 4 runs (20 atoms): 32 to 50 s each on 16 vCPUs (AMD EPYC).", "r²SCAN bands and permittivity of a strained layer in the DFT code, 2 runs (20 atoms): 65 to 73 s each on 16 vCPUs (AMD EPYC).", "r²SCAN, HSE06, dielectric-dependent hybrid and spin–orbit levels of a strained layer in the DFT code, 2 runs (20 atoms): 118 to 180 s each on 16 vCPUs (AMD EPYC).", "r²SCAN relaxation of the superlattice (120 atoms): 203 s on 16 vCPUs (AMD EPYC)."]}